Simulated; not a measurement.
{"formula": "NbAu2", "space_group": "P6/mmm", "property": "relaxed structure and ground state", "method": {"name": "PBEsol", "program": "VASP 6.6.1", "in_general": "The crystal is relaxed with density functional theory in VASP, a plane-wave PAW code, using PBEsol, a GGA functional, with spin. DFT starts from a learned potential's guess (PET-MAD or PET-OMat) where that lies near the starting structure, and from the starting structure too where the guess goes far. A few collinear magnetic orders are tried wherever a moment survives, and the relaxation keeps the starting symmetry unless such an order lowers it. All this is at 0 K, for perfectly ordered crystals, without zero-point energy, spin–orbit coupling, a Hubbard U or long-range dispersion forces. VASP gives the energies, forces and stresses, and our own optimiser moves the atoms and the cell, with the stress corrected for the finite cutoff."}, "structure": {"cell": {"a": 4.622, "c": 2.728}, "sites": [["Nb", "1a", 0, 0, 0], ["Au", "2d", "1/3", "2/3", 0.5]], "relaxed_in": "PBEsol", "starting_structure": "a measured one from the Crystallography Open Database", "before_relaxation": {"space_group": "P6/mmm", "cell": {"a": 4.61, "c": 2.72}, "sites": [["Nb", "1a", 0, 0, 0], ["Au", "2d", "1/3", "2/3", 0.5]]}}, "values": {"volume_Å3_per_atom": 16.82, "density_g_per_cm3": 16.02, "formation_energy_eV_per_atom": -0.198, "band_gap_eV": 0.0, "magnetic_order": "none"}, "measured": ["Measured at an unlisted temperature: a = 4.610 Å and c = 2.720 Å (Naturwissenschaften 47, 512, 1960; COD 1510446). The relaxed volume is 0.8% larger."], "notes_on_the_results": {"notes": ["Relaxed NbAu₂: space group P6/mmm, 3 atoms in the primitive cell, 16.82 Å³ per atom, 16.02 g/cm³", "Neighbours: Nb has 2 Nb at 2.73 Å and 12 Au at 3.00 Å. Au has 5 Au (3 at 2.67 and 2 at 2.73 Å) and 6 Nb at 3.00 Å.", "Formation energy: −0.198 eV per atom, from bcc Nb (space group Im-3m) and fcc Au (space group Fm-3m).", "Magnetism: no moments. No lower state came from starting with parallel spins.", "Band gap (PBEsol): none, so it is a metal. The density of states at the Fermi level, averaged over about 0.1 eV, is 0.29 per eV per atom."]}, "run_times": {"this_calculation": ["VASP, PBEsol single point, 3 runs (3 atoms, light settings): from 12 s (588 k-points) to 23 s (588 k-points, spin-polarised) on 16 vCPUs, summing to 51 s.", "The learned potential PET-OMat, finite-difference Hessian to precondition DFT's relaxation, 2 runs (3 atoms): 8 to 10 s each on 4 vCPUs (AMD EPYC).", "VASP, PBEsol relaxation, 2 runs (3 atoms): 43 s (539 k-points, 4 steps) and 71 s (2,880 k-points, 3 steps) on 16 vCPUs.", "VASP, PBEsol single point with band energies (3 atoms, 1,134 k-points, bands at 204 k-points): 28 s on 16 vCPUs (AMD EPYC).", "Together these used 53 vCPU-minutes."]}}